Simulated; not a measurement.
{"formula": "La2ZrN2S2", "space_group": "I4/mmm", "property": "lattice thermal conductivity", "of": {"temperature_K": 300}, "method": {"name": "harmonic phonons by finite displacements in r²SCAN", "program": "Our DFT code for the forces and phonopy 4.13 for the interpolation, with our own scripts for the force constants and sums", "known_error": "In our tests of r²SCAN, 11 of 136 crystals with a measured structure had an imaginary mode, and in 7 crystals whose lowest mode was at 20i to 73i cm⁻¹, VASP's lay within 9 cm⁻¹ of it."}, "notes": ["Wavevectors q are in the reciprocal axes of the conventional cell."], "caution": "Some of these results are doubtful; see the notes after them.", "structure": {"cell": {"a": 4.272, "c": 14.745}, "sites": [["La", "4e", 0, 0, 0.3808], ["Zr", "2a", 0, 0, 0], ["N", "4c", 0, 0.5, 0], ["S", "4e", 0, 0, 0.1778]], "relaxed_in": "r²SCAN", "starting_structure": "a calculated one from the Alexandria database"}, "values": {"conductivity_W_per_m_K": null}, "ground_state": {"method": "r²SCAN", "program": "our DFT code", "energy_above_hull_meV_per_atom": 29, "magnetic_order": "none"}, "notes_on_the_results": {"notes": ["No conductivity was calculated, since the Boltzmann equation needs every phonon to be real.", "There are imaginary modes at 10 of the 10 wavevectors that were calculated. The lowest calculated mode is 183i cm⁻¹ at q = (1/2, 1/2, 1/2). It has 100% of its kinetic energy on N, and moves the atoms mostly perpendicular to c. N moves furthest. So the crystal would distort at 0 K, unless zero-point motion prevents it. Heat can make such a structure stable, which harmonic phonons can't show.", "The remaining notes are on the crystal's structure and ground state.", "At its size, the gap in r²SCAN is typically 20 to 40% too narrow, by our tests, and can be under half the real one."]}, "run_times": {"this_property": ["Our DFT code, r²SCAN single point, 9 runs (7 atoms, 256 k-points): 10 to 27 s each on 4 vCPUs (AMD EPYC), summing to 3.6 min.", "Our DFT code, r²SCAN single point, 40 runs: from 13 s (14 atoms, 128 k-points) to 52 s (28 atoms, 64 k-points) on 16 vCPUs, summing to 17 min.", "Our DFT code, r²SCAN DFPT permittivity and Born charges with their ground state (7 atoms, 200 k-points, further k-points of its own for the field's response): 17 s on 16 vCPUs (AMD EPYC).", "phonopy, phonon spectrum and thermal properties from given force constants (7 atoms): 2 s on 4 vCPUs (Intel Xeon).", "phonopy, phonon density of states from given force constants (7 atoms): 2 s on 4 vCPUs (Intel Xeon).", "Together these used 5.0 vCPU-hours."]}}